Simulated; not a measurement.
{"formula": "RuRh3Pt4", "space_group": "C2/m", "property": "Mössbauer parameters", "of": {"nucleus": "99Ru"}, "method": {"name": "r²SCAN", "program": "dft", "known_error": "In our tests its isomer shifts missed 11 measured ones by 0.06 mm/s on average, of a range of 1.9."}, "notes": ["The parameters are for atoms at rest. Velocities are for the γ ray of 89.4 keV. The coupling is eQVzz, for the excited level's tabulated quadrupole moment Q of +231 mb (Stone, IAEA, INDC(NDS)-0833, 2021).", "The isomer shift is against Ru metal, from the density at the nucleus by a straight line that is fitted to the measured shifts of 11 sites. Four of those are complex ions, which we calculated in salts of our own choice. We haven't compared this nucleus's calculated couplings with measured ones.", "Spin–orbit coupling is left out, which can move the gradients at and beside Pt. In our tests it moved some heavy elements' by next to nothing, and Bi's in Bi₂Se₃ by over half."], "caution": "Some of these results are doubtful; see the notes after them.", "structure": {"cell": {"a": 17.896, "b": 2.736, "c": 4.749, "beta": 95.12}, "sites": [["Ru", "2a", 0, 0, 0], ["Rh", "2d", 0, 0.5, 0.5], ["Rh", "4i", 0.2501, 0, 0.75], ["Pt", "4i", 0.1245, 0, 0.3732], ["Pt", "4i", 0.3765, 0, 0.1249]], "relaxed_in": "r²SCAN", "starting_structure": "a calculated one from the Alexandria database"}, "values": {"sites": {"Ru": {"isomer_shift_mm_per_s": -0.24, "quadrupole_coupling_mm_per_s": -0.04, "Vzz_1e21_V_per_m2": -0.54, "asymmetry": 0.31, "Vzz_axis": "at 41° to its shortest bond (to Pt)"}}}, "ground_state": {"method": "r²SCAN", "program": "dft", "energy_above_hull_meV_per_atom": 54, "magnetic_order": "none"}, "notes_on_the_results": {"notes": ["At Ru, a coarser mesh of k-points changes the quadrupole coupling by 0.01 mm/s.", "By Löwdin's projections, Ru's d orbitals hold 7.20 electrons, and dxy + dx²−y² − (dxz + dyz)/2 − dz² is −0.01, with z along the axis of Vzz. These counts move charge from anions to cations, so they compare only between sites with like neighbours, and to about 0.03 electron. A positive imbalance makes Vzz more positive, but uneven p orbitals, which aren't counted, often outweigh it."]}, "run_times": {"this_property": ["r²SCAN single point with electric field gradients, 2 runs (8 atoms): 21 s (1,750 k-points) and 52 s (3,960 k-points) on 16 vCPUs (AMD EPYC).", "r²SCAN single point (8 atoms, 900 k-points): 20 s on 16 vCPUs (AMD EPYC).", "Together these used 25 vCPU-minutes."]}}